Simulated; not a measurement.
{"material": "SrHf₀.₅Ti₀.₅O₃/AgNb₀.₇₅Sb₀.₂₅O₃ on AgNb₀.₇₅Sb₀.₂₅O₃(001)", "family": "junctions of perovskite oxides", "design": {"substrate": "AgNb0.75Sb0.25O3", "face": "001", "first": "SrHf0.5Ti0.5O3", "second": "AgNb0.75Sb0.25O3"}, "junction": "SrHf₀.₅Ti₀.₅O₃/AgNb₀.₇₅Sb₀.₂₅O₃ on AgNb₀.₇₅Sb₀.₂₅O₃(001)", "structure": "perovskite", "substrate": "AgNb₀.₇₅Sb₀.₂₅O₃", "face": "(001)", "method": {"program": "dft", "version": "0.2.0 for most permittivities and relaxations of superlattices", "settings": "PAW at 520 eV. Each layer is relaxed in r²SCAN as a strained bulk crystal. Its band edges are those of a dielectric-dependent hybrid, which is PBE0 with its share of exact exchange set once to the inverse of the layer's electronic permittivity in r²SCAN. r²SCAN adds the shifts from a finer k-mesh and from spin–orbit coupling. The potentials at the atoms of an r²SCAN superlattice line up the two layers, whose middles are held while the interfaces relax, and the barriers are the mean of its two interfaces'."}, "check_against_measurements": {"summary": "The barrier for holes was compared with five measured junctions (Schafranek et al., 2011; Treske et al., 2015; Baniecki et al., 2017; Kim et al., 2019; Hoffmann et al., 2026), which are too few for a verdict. Two of the five are photoemission values that their authors think 0.3 and 0.4 eV too small, and two more junctions were left out since laboratories disagree. Its mean error was 0.58 eV in a value, more than the measured values' mean size of 0.34 eV, and 0.43 eV in a change between two junctions, which beats predicting no change (0.73 eV) only through one of the five. Two barriers calculated as 1.1 eV were measured as 0.16 and 0.30 eV, and one calculated as −0.54 eV as 0.15 eV. HSE06, which hadn't been chosen beforehand, did better on the same five, with 0.37 eV in a value and 0.16 eV in a change. The barrier for electrons did worse than predicting no change, with a mean error of 1.2 eV on six junctions, whose values were derived from valence offsets and gaps, or from tunnelling fits that their authors call underestimates (Kim et al., 2017 and 2019; Cho et al., 2021). Alloys and the gaps are unchecked.", "properties": {"barrier for holes": {"bar": "missed, with too few cases, an error in a change of 0.43 eV, against a bar of 0.35 and 0.73 for predicting no change, and an error in a value of 0.58 eV, against a bar of 0.17", "least_change_taken_as_resolved": "0.75 eV"}}, "failed": {"barrier for electrons": "an error in a change of 0.83 eV, against a bar of 0.13 and 0.27 for predicting no change"}}, "warnings": "An alloy is one small ordered cell, the interfaces are undoped, and the atoms don't vibrate. Whether a layer could be grown, or would relax its strain, separate or take another structure, is untested. Each bulk layer keeps a centre of inversion, so a ferroelectric is calculated unpolarised. The superlattice's free planes can polarise. In five junctions with a titanate, barring their moves in the plane changed the r²SCAN line-up by up to 0.05 eV. Relaxed in the DFT code's r²SCAN, eleven alloys' lattice constants lay from 0.1% below to 0.8% above the interpolated ones, so an alloy's strains can be out by that much. Two B cations in equal amounts are in rock-salt order, whose gap may be far from a random alloy's. The layers share an AO plane at one interface and a BO₂ plane at the other, and the barriers are the mean of the two. Those planes leave no charge even where the cations' valences differ, so any electron gas is left out.", "definitions": "The barrier for electrons is the second layer's conduction edge less the first's, and that for holes is the first's valence edge less the second's. Of the four methods, the last is the result, and the only one that the check against measurements speaks of. The substrate only sets the lattice in the plane. Strain is positive under tension, against a lattice that in an alloy is interpolated linearly between calculated ones.", "barriers_from_the_first_layer_into_the_second_eV": {"r²SCAN": {"electrons": -1.191, "holes": -0.447}, "HSE06": {"electrons": -1.449, "holes": -0.301}, "dielectric-dependent hybrid": {"electrons": -1.52, "holes": -0.647}, "that hybrid with spin–orbit coupling": {"electrons": -1.495, "holes": -0.708}}, "calculated_alignment": "straddling (type I)", "layers": [{"material": "SrHf₀.₅Ti₀.₅O₃", "is_an_ordered_model_of_an_alloy": true, "strains_along_the_cell_vectors_in_the_plane_percent": [-1.86, -1.86], "principal_strains_in_the_plane_percent": [-1.86, -1.86], "strain_along_the_growth_percent": 1.94, "mean_bonds_A": {"Hf–O": 2.061, "Ti–O": 1.957}, "mean_B_O_B_angles_degrees": {"in the plane": 158.9, "across the plane": 179.9}, "electronic_permittivity_r2scan": 4.76, "share_of_exact_exchange": 0.21, "orbitals_of_the_edges_r2scan": {"valence": {"O 2p": 0.994}, "conduction": {"O 2p": 0.042, "Hf 5d": 0.229, "Ti 3d": 0.728}}, "gap_eV": {"r²SCAN": 3.292, "HSE06": 4.425, "dielectric-dependent hybrid": 4.798, "that hybrid with spin–orbit coupling": 4.773}, "structure_before_relaxing_A": {"symbols": ["O", "O", "O", "O", "O", "O", "O", "O", "O", "O", "O", "O", "Hf", "Ti", "Ti", "Hf", "Sr", "Sr", "Sr", "Sr"], "cell": [[5.547, 0.0, 0.0], [0.0, 5.547, 0.0], [0.0, 0.0, 8.08344]], "positions": [[1.248075, 1.525425, -0.202089], [4.021575, 1.248075, 0.202089], [1.525425, 4.298925, -0.202089], [4.298925, 4.021575, 0.202089], [0.277345, 0.0, 2.02086], [2.496155, 2.7735, 2.02086], [1.525425, 1.248075, 4.243809], [4.298925, 1.525425, 3.83963], [1.248075, 4.021575, 4.243809], [4.021575, 4.298925, 3.83963], [-0.277345, 0.0, 6.06258], [3.050845, 2.7735, 6.06258], [0.0, 0.0, 0.0], [2.7735, 2.7735, 0.0], [0.0, 0.0, 4.04172], [2.7735, 2.7735, 4.04172], [2.7735, 0.0, 2.02086], [0.0, 2.7735, 2.02086], [2.7735, 0.0, 6.06258], [0.0, 2.7735, 6.06258]]}, "structure_after_relaxing_A": {"symbols": ["O", "O", "O", "O", "O", "O", "O", "O", "O", "O", "O", "O", "Hf", "Ti", "Ti", "Hf", "Sr", "Sr", "Sr", "Sr"], "cell": [[5.547, 0.0, 0.0], [0.0, 5.547, 0.0], [0.000545, -0.000295, 8.148311]], "positions": [[1.169316, 1.684188, 8.147324], [3.862507, 1.168761, 0.000632], [1.685038, 4.377943, 8.147679], [4.378229, 3.862517, 0.000987], [0.001411, 0.000113, 2.081681], [2.772362, 2.773239, 1.992474], [1.605002, 1.088869, 4.075142], [4.458265, 1.604591, 4.073524], [1.08928, 3.942114, 4.074787], [3.942543, 4.457835, 4.073168], [5.546135, -0.000408, 6.066629], [2.775184, 2.773465, 6.155837], [-0.0, -0.0, -0.0], [2.7735, 2.7735, -0.0], [0.000273, -0.000148, 4.074155], [2.773773, 2.773352, 4.074155], [2.773444, -7.1e-05, 2.037026], [0.000328, 2.773423, 2.03713], [2.774101, -0.000225, 6.111285], [0.000217, 2.773281, 6.111181]]}}, {"material": "AgNb₀.₇₅Sb₀.₂₅O₃", "is_an_ordered_model_of_an_alloy": true, "strains_along_the_cell_vectors_in_the_plane_percent": [0.0, 0.0], "principal_strains_in_the_plane_percent": [-0.0, -0.0], "strain_along_the_growth_percent": -0.08, "mean_bonds_A": {"Nb–O": 1.992, "Sb–O": 1.987}, "mean_B_O_B_angles_degrees": {"in the plane": 160.1, "across the plane": 160.1}, "electronic_permittivity_r2scan": 6.3, "share_of_exact_exchange": 0.159, "orbitals_of_the_edges_r2scan": {"valence": {"O 2p": 0.419, "Ag 4d": 0.574}, "conduction": {"Nb 4d": 0.97, "Ag 4d": 0.024}}, "gap_eV": {"r²SCAN": 1.654, "HSE06": 2.674, "dielectric-dependent hybrid": 2.631, "that hybrid with spin–orbit coupling": 2.569}, "structure_before_relaxing_A": {"symbols": ["O", "O", "O", "O", "O", "O", "O", "O", "O", "O", "O", "O", "Nb", "Nb", "Nb", "Sb", "Ag", "Ag", "Ag", "Ag"], "cell": [[5.547, 0.0, 0.0], [0.0, 5.547, 0.0], [0.0, 0.0, 7.844]], "positions": [[1.248075, 1.525425, -0.196116], [4.021575, 1.248075, 0.196116], [1.525425, 4.298925, -0.196116], [4.298925, 4.021575, 0.196116], [0.277327, 0.0, 1.961], [2.496173, 2.7735, 1.961], [1.525425, 1.248075, 4.118116], [4.298925, 1.525425, 3.725884], [1.248075, 4.021575, 4.118116], [4.021575, 4.298925, 3.725884], [-0.277327, 0.0, 5.883], [3.050827, 2.7735, 5.883], [0.0, 0.0, 0.0], [2.7735, 2.7735, 0.0], [0.0, 0.0, 3.922], [2.7735, 2.7735, 3.922], [2.7735, 0.0, 1.961], [0.0, 2.7735, 1.961], [2.7735, 0.0, 5.883], [0.0, 2.7735, 5.883]]}, "structure_after_relaxing_A": {"symbols": ["O", "O", "O", "O", "O", "O", "O", "O", "O", "O", "O", "O", "Nb", "Nb", "Nb", "Sb", "Ag", "Ag", "Ag", "Ag"], "cell": [[5.547, 0.0, 0.0], [0.0, 5.547, 0.0], [-0.003553, 0.126674, 7.837342]], "positions": [[1.212779, 1.684106, 7.605566], [3.987671, 1.217444, 0.231641], [1.555776, 4.45623, 7.605701], [4.330669, 3.989568, 0.231776], [0.328352, 0.036113, 1.961536], [2.413425, 2.807742, 1.966078], [1.562554, 1.281659, 4.175711], [4.326994, 1.623414, 3.664068], [1.216453, 4.050261, 4.173274], [3.980893, 4.392015, 3.661631], [5.215095, 0.090561, 5.875806], [3.130022, 2.865932, 5.871264], [0.0, 0.0, 0.0], [2.7735, 2.7735, 0.0], [-0.001776, 0.063337, 3.918671], [2.771724, 2.836837, 3.918671], [2.757889, 0.033035, 1.946307], [-0.005656, 2.815049, 1.95653], [2.785559, 0.093639, 5.891035], [0.002103, 2.858626, 5.880812]]}}], "superlattice": {"thicknesses_A": {"AgNb₀.₇₅Sb₀.₂₅O₃": 21.6, "SrHf₀.₅Ti₀.₅O₃": 26.5}, "atoms_held": [1, 3, 6, 8, 11, 14, 17, 20, 23, 26, 29, 31, 34, 36, 39, 42, 45, 48, 51, 53, 56, 59, 63, 66, 70, 73, 76, 79, 82, 85, 89, 92, 95, 98, 102, 105, 108, 111, 115, 118], "structure_before_relaxing_A": {"symbols": ["O", "O", "O", "O", "O", "O", "O", "O", "O", "O", "O", "O", "O", "O", "O", "O", "O", "O", "O", "O", "O", "O", "O", "O", "O", "O", "O", "O", "O", "O", "O", "O", "O", "Nb", "Nb", "Nb", "Nb", "Nb", "Nb", "Nb", "Nb", "Sb", "Sb", "Sb", "Ag", "Ag", "Ag", "Ag", "Ag", "Ag", "Ag", "Ag", "Ag", "Ag", "Ag", "O", "O", "O", "O", "O", "O", "O", "O", "O", "O", "O", "O", "O", "O", "O", "O", "O", "O", "O", "O", "O", "O", "O", "O", "O", "O", "O", "O", "O", "O", "O", "O", "O", "O", "O", "O", "O", "O", "O", "Hf", "Hf", "Hf", "Ti", "Ti", "Ti", "Ti", "Ti", "Ti", "Ti", "Hf", "Hf", "Hf", "Sr", "Sr", "Sr", "Sr", "Sr", "Sr", "Sr", "Sr", "Sr", "Sr", "Sr", "Sr", "Sr"], "cell": [[5.547, 0.0, 0.0], [0.0, 5.547, 0.0], [-0.008, 0.347395, 48.034701]], "positions": [[1.208332, 1.904827, 47.802925], [1.212779, 1.684106, 7.605566], [1.209226, 1.81078, 15.442908], [3.984118, 1.344118, 8.068983], [3.980565, 1.470792, 15.906325], [1.551329, 4.676951, 47.80306], [1.555776, 4.45623, 7.605701], [1.552223, 4.582904, 15.443043], [4.327116, 4.116242, 8.069118], [4.323563, 4.242916, 15.90646], [0.328352, 0.036113, 1.961536], [0.324799, 0.162787, 9.798878], [0.321246, 0.289461, 17.63622], [2.413425, 2.807742, 1.966078], [2.409872, 2.934416, 9.80342], [2.406319, 3.06109, 17.640762], [1.562554, 1.281659, 4.175711], [1.559001, 1.408333, 12.013053], [1.555448, 1.535007, 19.850395], [4.326994, 1.623414, 3.664068], [4.323441, 1.750088, 11.50141], [4.319888, 1.876762, 19.338752], [1.216453, 4.050261, 4.173274], [1.2129, 4.176935, 12.010616], [1.209347, 4.303609, 19.847958], [3.980893, 4.392015, 3.661631], [3.97734, 4.518689, 11.498973], [3.973787, 4.645363, 19.336315], [5.215095, 0.090561, 5.875806], [5.211542, 0.217235, 13.713148], [3.130022, 2.865932, 5.871264], [3.126469, 2.992606, 13.708606], [3.122916, 3.11928, 21.545948], [-0.0, -0.0, -0.0], [5.543447, 0.126674, 7.837342], [5.539894, 0.253348, 15.674684], [2.769947, 2.900174, 7.837342], [2.766394, 3.026848, 15.674684], [5.545224, 0.063337, 3.918671], [5.541671, 0.190011, 11.756013], [5.538118, 0.316685, 19.593355], [2.771724, 2.836837, 3.918671], [2.768171, 2.963511, 11.756013], [2.764618, 3.090185, 19.593355], [2.757889, 0.033035, 1.946307], [2.754336, 0.159709, 9.783649], [2.750783, 0.286383, 17.620991], [5.541344, 2.815049, 1.95653], [5.537791, 2.941723, 9.793872], [5.534238, 3.068397, 17.631214], [2.785559, 0.093639, 5.891035], [2.782006, 0.220313, 13.728377], [0.002103, 2.858626, 5.880812], [-0.00145, 2.9853, 13.718154], [5.541997, 3.111974, 21.555496], [1.159136, 2.032763, 23.588781], [1.159681, 2.032468, 31.737092], [1.160226, 2.032173, 39.885403], [3.852872, 1.517041, 23.5904], [3.853417, 1.516746, 31.738711], [3.853962, 1.516451, 39.887022], [3.862507, 1.168761, 0.000632], [1.674858, 4.726518, 23.589136], [1.675403, 4.726223, 31.737447], [1.675948, 4.725928, 39.885758], [4.368594, 4.210797, 23.590755], [4.369139, 4.210502, 31.739066], [4.369684, 4.210207, 39.887377], [4.378229, 3.862517, 0.000987], [5.538776, 0.348393, 25.671449], [5.539321, 0.348098, 33.81976], [5.539866, 0.347803, 41.968071], [2.762727, 3.121519, 25.582242], [2.763272, 3.121224, 33.730553], [2.763817, 3.120929, 41.878864], [1.595367, 1.437149, 27.66491], [1.595912, 1.436854, 35.813221], [1.596457, 1.436559, 43.961532], [4.44863, 1.952871, 27.663292], [4.449175, 1.952576, 35.811603], [4.44972, 1.952281, 43.959914], [1.079645, 4.290394, 27.664555], [1.08019, 4.290099, 35.812866], [1.080735, 4.289804, 43.961177], [3.932908, 4.806115, 27.662936], [3.933453, 4.80582, 35.811247], [3.933998, 4.805525, 43.959558], [5.535955, 0.348167, 21.508086], [5.5365, 0.347872, 29.656397], [5.537045, 0.347577, 37.804708], [5.53759, 0.347282, 45.953019], [2.765549, 3.121745, 29.745605], [2.766094, 3.12145, 37.893916], [2.766639, 3.121155, 46.042227], [5.537365, 0.34828, 23.589768], [5.53791, 0.347985, 31.738079], [5.538455, 0.34769, 39.88639], [2.763865, 3.12178, 23.589768], [2.76441, 3.121485, 31.738079], [2.764955, 3.12119, 39.88639], [2.7735, 2.7735, 0.0], [5.537638, 0.348132, 27.663923], [5.538183, 0.347837, 35.812234], [5.538728, 0.347542, 43.960545], [2.764138, 3.121632, 27.663923], [2.764683, 3.121337, 35.812234], [2.765228, 3.121042, 43.960545], [2.763809, 0.348209, 25.626794], [2.764354, 0.347914, 33.775105], [2.764899, 0.347619, 41.923416], [5.537693, 3.121703, 25.626898], [5.538238, 3.121408, 33.775209], [5.538783, 3.121113, 41.92352], [2.763921, 0.34835, 21.552742], [2.764466, 0.348055, 29.701053], [2.765011, 0.34776, 37.849364], [2.765556, 0.347465, 45.997675], [5.537582, 3.121561, 29.700949], [5.538127, 3.121266, 37.84926], [5.538672, 3.120971, 45.997571]]}, "structure_after_relaxing_A": {"symbols": ["O", "O", "O", "O", "O", "O", "O", "O", "O", "O", "O", "O", "O", "O", "O", "O", "O", "O", "O", "O", "O", "O", "O", "O", "O", "O", "O", "O", "O", "O", "O", "O", "O", "Nb", "Nb", "Nb", "Nb", "Nb", "Nb", "Nb", "Nb", "Sb", "Sb", "Sb", "Ag", "Ag", "Ag", "Ag", "Ag", "Ag", "Ag", "Ag", "Ag", "Ag", "Ag", "O", "O", "O", "O", "O", "O", "O", "O", "O", "O", "O", "O", "O", "O", "O", "O", "O", "O", "O", "O", "O", "O", "O", "O", "O", "O", "O", "O", "O", "O", "O", "O", "O", "O", "O", "O", "O", "O", "O", "Hf", "Hf", "Hf", "Ti", "Ti", "Ti", "Ti", "Ti", "Ti", "Ti", "Hf", "Hf", "Hf", "Sr", "Sr", "Sr", "Sr", "Sr", "Sr", "Sr", "Sr", "Sr", "Sr", "Sr", "Sr", "Sr"], "cell": [[5.547, 0.0, 0.0], [0.0, 5.547, 0.0], [-0.008, 0.347395, 48.034701]], "positions": [[1.283163, 1.800313, 47.776736], [1.212779, 1.684106, 7.605566], [1.168201, 1.859172, 15.463926], [3.984118, 1.344118, 8.068983], [3.951337, 1.452066, 15.909384], [1.485057, 4.560522, 47.776836], [1.555776, 4.45623, 7.605701], [1.598846, 4.6278, 15.433976], [4.327116, 4.116242, 8.069118], [4.359363, 4.215911, 15.891853], [0.292815, -0.004271, 1.944057], [0.324799, 0.162787, 9.798878], [0.292554, 0.284798, 17.621041], [2.458977, 2.762189, 1.938655], [2.409872, 2.934416, 9.80342], [2.444324, 3.137286, 17.645506], [1.582565, 1.247844, 4.140078], [1.559001, 1.408333, 12.013053], [1.589065, 1.529355, 19.774514], [4.367536, 1.643173, 3.663274], [4.323441, 1.750088, 11.50141], [4.327542, 1.919724, 19.378584], [1.195635, 4.022683, 4.139674], [1.2129, 4.176935, 12.010616], [1.192001, 4.327903, 19.866991], [3.954573, 4.415412, 3.65772], [3.97734, 4.518689, 11.498973], [3.905625, 4.741845, 19.44461], [5.219457, 0.082629, 5.873177], [5.211542, 0.217235, 13.713148], [3.111746, 2.85867, 5.859309], [3.126469, 2.992606, 13.708606], [3.035787, 3.126232, 21.552928], [0.012558, 0.058221, 0.012497], [5.543447, 0.126674, 7.837342], [5.567712, 0.1011, 15.6648], [2.769947, 2.900174, 7.837342], [2.748558, 2.883948, 15.676409], [5.542856, 0.055727, 3.925709], [5.541671, 0.190011, 11.756013], [5.540723, 0.347799, 19.58386], [2.775068, 2.828796, 3.886228], [2.768171, 2.963511, 11.756013], [2.755797, 3.12097, 19.609655], [2.78154, 0.060072, 1.87468], [2.754336, 0.159709, 9.783649], [2.757815, 0.266301, 17.614134], [5.543214, 2.830924, 1.875432], [5.537791, 2.941723, 9.793872], [5.539606, 3.045664, 17.651669], [2.77947, 0.082263, 5.874377], [2.782006, 0.220313, 13.728377], [-0.004895, 2.847792, 5.865182], [-0.00145, 2.9853, 13.718154], [5.519524, 3.13923, 21.738944], [1.204268, 1.998159, 23.490068], [1.159681, 2.032468, 31.737092], [1.154867, 2.038445, 39.878868], [3.8589, 1.550561, 23.732628], [3.853417, 1.516746, 31.738711], [3.855205, 1.521283, 39.908667], [4.024865, 1.209553, 0.030458], [1.628604, 4.706461, 23.572752], [1.675403, 4.726223, 31.737447], [1.677948, 4.731846, 39.881248], [4.267304, 4.3069, 23.771424], [4.369139, 4.210502, 31.739066], [4.36555, 4.215965, 39.911588], [4.283086, 3.97383, 0.036875], [5.636465, 0.39374, 25.68371], [5.539321, 0.348098, 33.81976], [5.592928, 0.345194, 41.983055], [2.642045, 3.097347, 25.590209], [2.763272, 3.121224, 33.730553], [2.716496, 3.113433, 41.894607], [1.599069, 1.42708, 27.734597], [1.595912, 1.436854, 35.813221], [1.57867, 1.452321, 44.044625], [4.438546, 1.94035, 27.638761], [4.449175, 1.952576, 35.811603], [4.449213, 1.950523, 43.923762], [1.078159, 4.284341, 27.689462], [1.08019, 4.290099, 35.812866], [1.092837, 4.30839, 44.035862], [3.94637, 4.783405, 27.618141], [3.933453, 4.80582, 35.811247], [3.936837, 4.807861, 43.914202], [5.330585, 0.381067, 21.519608], [5.5032, 0.341768, 29.659836], [5.537045, 0.347577, 37.804708], [5.396165, 0.319968, 45.998836], [2.784774, 3.134275, 29.748214], [2.766094, 3.12145, 37.893916], [2.913753, 3.102332, 46.054866], [5.525439, 0.353588, 23.609864], [5.53791, 0.347985, 31.738079], [5.538666, 0.351706, 39.891457], [2.766082, 3.112478, 23.632584], [2.76441, 3.121485, 31.738079], [2.757364, 3.125436, 39.896748], [2.760708, 2.855263, 0.022771], [5.549009, 0.345187, 27.665174], [5.538183, 0.347837, 35.812234], [5.525292, 0.356072, 43.971969], [2.757585, 3.110827, 27.673082], [2.764683, 3.121337, 35.812234], [2.768234, 3.128132, 43.987095], [2.752891, 0.32272, 25.641803], [2.764354, 0.347914, 33.775105], [2.752965, 0.362945, 41.938287], [5.540182, 3.113568, 25.618256], [5.538238, 3.121408, 33.775209], [5.543013, 3.136708, 41.939202], [2.766287, 0.336089, 21.680818], [2.778918, 0.330955, 29.705729], [2.765011, 0.34776, 37.849364], [2.776189, 0.373452, 46.027745], [5.532805, 3.112209, 29.699273], [5.538127, 3.121266, 37.84926], [5.525911, 3.151298, 46.029034]]}}, "run_times": ["r²SCAN relaxation of a strained layer in the DFT code, 4 runs (20 atoms): 41 to 93 s each on 16 vCPUs (Intel Xeon).", "r²SCAN bands and permittivity of a strained layer in the DFT code, 2 runs (20 atoms): 137 to 169 s each on 16 vCPUs (Intel Xeon).", "r²SCAN, HSE06, dielectric-dependent hybrid and spin–orbit levels of a strained layer in the DFT code, 2 runs (20 atoms): 224 to 635 s each on 16 vCPUs (Intel Xeon).", "r²SCAN relaxation of the superlattice (120 atoms): 397 s on 16 vCPUs (Intel Xeon)."]}